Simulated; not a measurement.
{"formula": "BaFe2AsN2", "space_group": "P2_1/m", "property": "band gap", "method": {"name": "HSE06, without phonons or spin–orbit coupling", "program": "dft", "known_error": "In our tests HSE06 left no gap in two magnets that are measured to have one of about 1 eV or more."}, "notes": ["The calculation keeps the crystal's symmetry, so it could miss a gap that needs orbitals or charges to order, or atoms to pair.", "The remaining notes are on the crystal's structure and ground state.", "r²SCAN can give a metal moments that are too large, or that the real one lacks, and can choose the wrong order."], "caution": "The crystal's structure or ground state is in some doubt; see the notes after the results.", "values": {"band_gap_eV": 0.0}, "structure": {"cell": {"a": 6.422, "b": 4.931, "c": 7.344, "beta": 110.5}, "sites": [["Ba", "2e", 0.1797, 0.25, 0.3493], ["Fe", "4f", 0.3608, 0.5001, 0.8096], ["As", "2e", 0.7016, 0.25, 0.9332], ["N", "2e", 0.1565, 0.25, 0.722], ["N", "2e", 0.6182, 0.25, 0.3533]], "relaxed_in": "r²SCAN", "starting_structure": "a calculated one from the Alexandria database"}, "ground_state": {"method": "r²SCAN", "program": "dft", "energy_above_hull_meV_per_atom": 72, "band_gap_eV": 0.0, "magnetic_order": "antiferromagnetic"}, "notes_on_the_results": {"notes": ["The remaining notes are on the crystal's structure and ground state.", "Without a U, r²SCAN may turn an insulating nitride with moments into a metal: in our tests HSE06 opened a gap of over 0.3 eV in 12 of 40 such metals."]}, "run_times": {"this_property": ["HSE06 single point with band energies, 2 runs (24 atoms, 36 k-points, bands at 10 k-points, spin-polarised): 89 to 94 s each on 32 vCPUs (AMD EPYC).", "PBEsol+U single point, 3 runs (24 atoms, 9 k-points, spin-polarised): 12 to 14 s each on 4 vCPUs (AMD EPYC), summing to 39 s.", "PBEsol+U search for the lowest filling of the orbitals (24 atoms, 9 k-points, spin-polarised, light settings): 22 s on 4 vCPUs (AMD EPYC).", "Together these used 1.7 vCPU-hours."]}}